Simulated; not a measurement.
{"formula": "LaAg2SnGe", "space_group": "I4mm", "property": "Mössbauer parameters", "of": {"nucleus": "119Sn"}, "method": {"name": "r²SCAN", "program": "dft", "known_error": "In our tests its isomer shifts missed 27 measured ones by 0.12 mm/s on average, and its splittings were typically a quarter off, and too large for tin(II)."}, "notes": ["The parameters are for atoms at rest. Velocities are for the γ ray of 23.87 keV. The splitting has the sign of eQVzz, for the excited level's tabulated quadrupole moment Q of −132 mb (Stone, IAEA, INDC(NDS)-0833, 2021).", "The isomer shift is against CaSnO₃ or SnO₂, from the density at the nucleus by a straight line that is fitted to the measured shifts of 27 sites. How well it ranks similar crystals hasn't been tested.", "Spin–orbit coupling is left out, which can move the gradients at and beside Sn. In our tests it moved some heavy elements' by next to nothing, and Bi's in Bi₂Se₃ by over half."], "values": {"sites": {"Sn": {"isomer_shift_mm_per_s": 1.78, "quadrupole_splitting_mm_per_s": -0.69, "Vzz_1e21_V_per_m2": 8.3, "asymmetry": 0, "Vzz_axis": "along c (towards a neighbouring Ge)"}}}, "structure": {"cell": {"a": 4.464, "c": 11.438}, "sites": [["La", "2a", 0, 0, 0], ["Ag", "4b", 0, 0.5, 0.2339], ["Sn", "2a", 0, 0, 0.3779], ["Ge", "2a", 0, 0, 0.608]], "relaxed_in": "r²SCAN", "starting_structure": "a calculated one from the Open Quantum Materials Database"}, "ground_state": {"method": "r²SCAN", "program": "dft", "energy_above_hull_meV_per_atom": 11, "magnetic_order": "none"}, "notes_on_the_results": {"notes": ["By Löwdin's projections, Sn's valence shell holds 1.42 s and 3.17 p electrons, of which the p orbital along the axis of Vzz holds 0.92 electrons, and the two across it 1.12 each on average. These counts move charge from anions to cations, so they compare only between sites with like neighbours, and to about 0.03 electron. In our tests such counts followed large changes of a gradient, but not always those of about 10%. In a few test crystals an s electron was worth about +3.6 mm/s of shift, and a p electron −0.4."]}, "run_times": {"this_property": ["r²SCAN single point with electric field gradients (5 atoms, 3,888 k-points): 19 s on 16 vCPUs (AMD EPYC).", "r²SCAN single point with electric field gradients (5 atoms, 1,600 k-points): 30 s on 4 vCPUs (AMD EPYC).", "r²SCAN single point (5 atoms, 864 k-points): 25 s on 4 vCPUs (AMD EPYC).", "Together these used 8.7 vCPU-minutes."]}}